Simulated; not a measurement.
{"subject": "A step of wet etching: the Si–Si bond of SiH₂(SiH₃)–SiH₃, attacked in water by Br₂, as an oxidant, with 3 further water molecules", "context": "The cluster is a free molecule that stands for one site of silicon, with no lattice to hold it. The etchant is met in bromine water, and HBr with an oxidant. Clusters and etchants are crossed systematically, so this needn't be a workable etch, and one step's rate isn't a film's etch rate.", "cluster_smiles": "[SiH3][SiH2:1][SiH3:2]", "etchant_smiles": "[Br:3][Br:4]", "numbered_atoms": "1 is the centre, 2 leaves it, and 3 or an atom like it attacks, and parts from 4. Protons on N, O, S and halogens are free to move, so the names are of the starting forms.", "total_charge": 0, "method": {"search": "A learned potential (OrbMol-v2), with a correction for the solvent that we fitted to DFT, searched at random for the complexes, intermediates and saddles, with protons passing directly or by way of the other molecules. It kept only paths on which the named etchant breaks the named bond, though a water may bind the centre too, and which leave the cluster's other bonds whole. So an attack by another of the molecules, on another bond or on a capping group may be faster. Most of that search ran on a quicker network that we taught to copy the potential, which then refined the lowest. All structures are closed shells, so no path by way of radicals, or of the solid's own electrons and holes, was searched.", "structures_and_vibrations": "B3LYP-D4 in PySCF, in a C-PCM continuum of water with SMD's radii (but at least 2 Å for metals), then converged the lowest candidates, followed each saddle downhill to both its ends by relaxations in short steps, and gave the vibrations, by differences of its forces. Its basis is def2-SVP on H to F, and def2-TZVP on heavier atoms without the main groups' f functions, with diffuse functions on N, chalcogens and halogens. Every structure, vibration and energy here is from DFT or beyond. ", "energies": "Final energies are single points by PySCF, in the def2-TZVPD basis with density fitting, in SMD's continuum of water at 25 °C, with SMD18's radii for Br and I and at least 2 Å for each metal. Elements past Kr have def2's scalar-relativistic core potentials, and there is no other relativity, no spin–orbit coupling and no counterpoise correction. The second continuum is C-PCM, with 1.2 times the van der Waals radii (1.32 Å for H, and at least 2.4 Å for metals) and no surface tensions. The values in a vacuum are on the same structures. There most ions with two or more negative charges don't bind their last electrons, which only the basis holds in. CCSD(T) is a composite estimate of its basis limit in a vacuum, with ωB97M-V's solvation energy added: Hartree–Fock in quadruple zeta, MP2's correlation extrapolated from triple and quadruple zeta (both by PySCF), and Psi4's DLPNO-CCSD(T) less its local MP2 in triple zeta, with its normal cut-offs, but for a tight one on pairs and looser ones on triples. The bases are jun-cc-pV(n+d)Z for H, B to F and Al to Cl, cc-pwCVnZ for the d block, and aug-cc-pwCVnZ less its highest diffuse shell for the heavier p block, with core potentials from Cu on. The d block's outer cores and the heavier p block's d shells are correlated, and other cores are frozen. On 14 small reactions of ours, the local approximation was 0.014 eV (0.6% of their mean size) from canonical CCSD(T) on average, and at most 0.04 eV (3%), and bound every complex a little too weakly.", "charges_and_bond_orders": "Charges, Wiberg's bond orders (both in intrinsic atomic orbitals) and frontier levels are ωB97M-V's in SMD. Atoms are numbered by their lines in that point's own structure, and angles are in degrees.", "free_energies": "A free energy adds to each method's energy the zero-point and thermal terms of a rigid rotor and harmonic oscillator, with Grimme's free-rotor entropy for soft modes, at 1 mol/L. Each state is the lowest arrangement that was found for it, with no symmetry number or entropy of conformers, so values are for one bond. Changes of conformer and of hydrogen bonds, the moves of protons away from an intermediate's centre or within the reactants' and products' complexes, and a metal's uptake of water are all taken to be fast.", "barriers_and_rates": "The barrier is the largest rise in free energy along the path, from the separate reactants, their complex, or any intermediate that is reached before that rise's top. B3LYP-D4, with estimated thermal terms, judges which minima off the path are so reached. But where such a minimum seemed deep enough to raise the barrier, and its way in lay within about 30 kJ/mol of that top, ωB97M-V at 25 °C settles it for all methods. Every method's barrier is along the path that is lowest by ωB97M-V, which needn't be its own lowest. Rates are Eyring's, with no tunnelling or recrossing. The continuum is that of pure water at 25 °C at every temperature, which is a rough stand-in for a hot or concentrated bath, and its own entropy is counted in the energy. Bringing molecules together costs a gas's entropy here, so a barrier from the separate reactants probably grows too fast with temperature, by roughly 15 kJ/mol in 100 K, and these rates give no reliable activation energy."}, "known_errors": "These calculations missed their check against measurements, in every method. On 31 measured rates of molecules in water, ωB97M-V's barriers are 13 kJ/mol (17%) off on average, which is over a hundredfold in rate. It orders 49 of 53 clearly different pairs of molecules' rates rightly, but its differences are about as far off as the measured ones are large. Against 19 etch rates of Si, Ge and their compounds, each taken as one site's barrier, it's 27 kJ/mol (30%) off, and orders only 16 of 21 clear pairs rightly, so it doesn't predict selectivities. Its 22 activation energies are 30 kJ/mol (51%) too low on average. No molecule tested an oxidation, fluoride's attack on Si, or any bond of Si or Ge but Si–O, and nothing tested HfO₂, ZrO₂, a low-k film or any III–V compound but AlN. For Si–Si and Si–H bonds, ωB97M-V's barriers are 4 kJ/mol (5%) off on average against five etch rates of silicon, in baths with no oxidant. The products' complex is the lowest oxidised form that was found, which may lie further steps beyond the last saddle. In our own tests, three new searches in place of the one, with an earlier and less thorough way of following them up, moved 102 barriers by 4 kJ/mol (6%) on average, 13 of them by over 10, and by at most 26. Converging and vibrating the structures again in a triple-zeta basis on every atom moved 21 smaller cases' barriers by 1.2 kJ/mol (1.4%) on average, and by at most 4. The forces leave out the grid's response. Adding it, on a finer grid, moved 34 structures' free energies by 0.3 kJ/mol on average (0.4% of a typical barrier), and by at most 3.", "separate_reactants": {"about": "The zero of every level is the cluster alone at 1 mol/L, and the etchant together with its waters at 1 mol/L, each in the continuum.", "cluster": {"centre": "Si2", "centre's_charge": 0.2, "centre's_neighbours": [{"atoms": "Si2–Si3", "group": "SiH₃, which leaves", "length_ang": 2.348, "bond_order": 1.01, "charge": 0.4}, {"atoms": "Si2–Si1", "group": "SiH₃", "length_ang": 2.347, "bond_order": 1.01, "charge": 0.4, "angle_from_the_leaving_atom": 111}, {"atoms": "Si2–H7", "group": "H", "length_ang": 1.489, "bond_order": 0.96, "charge": -0.11, "angle_from_the_leaving_atom": 110}, {"atoms": "Si2–H8", "group": "H", "length_ang": 1.489, "bond_order": 0.96, "charge": -0.11, "angle_from_the_leaving_atom": 110}], "highest_filled_eV": -9.796, "lowest_empty_eV": 1.121}, "etchant_with_its_waters": {"molecules": "Br₂ + 3 H₂O", "highest_filled_eV": -10.141}}, "mechanism": "oxidation in one step", "lowest_path_found": [{"point": "the reactants' complex", "molecules": "Si₃H₈ + Br₂ + 3 H₂O", "free_energy_at_25_C_kJ_per_mol": {"ωB97M-V": 30.1, "PBE0-D3(BJ)": 29.0, "r²SCAN-D4": 32.8, "LC-ωPBE-D3(BJ)": 27.3, "ωB97M-V in C-PCM": 35.3}, "energy_without_thermal_terms_by_ωB97M-V_kJ_per_mol": -23.5, "centre": "Si2", "centre's_charge": 0.19, "centre's_neighbours": [{"atoms": "Si2–Si3", "group": "SiH₃, which leaves", "length_ang": 2.348, "bond_order": 1.01, "charge": 0.39}, {"atoms": "Si2–Si1", "group": "SiH₃", "length_ang": 2.347, "bond_order": 1.01, "charge": 0.4, "angle_from_the_leaving_atom": 111}, {"atoms": "Si2–H12", "group": "H", "length_ang": 1.49, "bond_order": 0.96, "charge": -0.11, "angle_from_the_leaving_atom": 109}, {"atoms": "Si2–H13", "group": "H", "length_ang": 1.488, "bond_order": 0.96, "charge": -0.12, "angle_from_the_leaving_atom": 111}]}, {"point": "saddle 1", "what": "Between the two ends of its descents, Si2–Br5 forms, Si3–O8 forms, Si2–Si3 breaks and Br4–Br5 breaks.", "unstable_mode_per_cm": "101i", "that_mode_mostly_changes": ["Si3–O8"], "free_energy_at_25_C_kJ_per_mol": {"ωB97M-V": 88.9, "PBE0-D3(BJ)": 61.6, "r²SCAN-D4": 51.8, "LC-ωPBE-D3(BJ)": 98.6, "ωB97M-V in C-PCM": 87.9}, "energy_without_thermal_terms_by_ωB97M-V_kJ_per_mol": 42.1, "centre": "Si2", "centre's_charge": 0.18, "centre's_neighbours": [{"atoms": "Si2–Si3", "group": "SiH₃(O), which leaves", "length_ang": 2.452, "bond_order": 0.81, "charge": 0.59}, {"atoms": "Si2–Si1", "group": "SiH₃", "length_ang": 2.351, "bond_order": 1.01, "charge": 0.39, "angle_from_the_leaving_atom": 118}, {"atoms": "Si2–Br5", "group": "Br(Br)", "length_ang": 3.143, "bond_order": 0.12, "charge": 0.05, "hydrogen_bonds_accepted": 0, "angle_from_the_leaving_atom": 130}, {"atoms": "Si2–H12", "group": "H", "length_ang": 1.493, "bond_order": 0.96, "charge": -0.11, "angle_from_the_leaving_atom": 117}, {"atoms": "Si2–H13", "group": "H", "length_ang": 1.573, "bond_order": 0.68, "charge": -0.12, "angle_from_the_leaving_atom": 102}], "other_changing_bonds": [{"atoms": "Si3–O8", "length_ang": 2.165, "bond_order": 0.23}, {"atoms": "Br4–Br5", "length_ang": 2.531, "bond_order": 0.68}], "other_imaginary_modes_counted_as_real_per_cm": ["22i"]}, {"point": "the products' complex", "molecules": "Si₂H₅Br + SiH₄O + Br⁻ + H₃O⁺ + H₂O", "free_energy_at_25_C_kJ_per_mol": {"ωB97M-V": -281.9, "PBE0-D3(BJ)": -266.9, "r²SCAN-D4": -270.6, "LC-ωPBE-D3(BJ)": -280.4, "ωB97M-V in C-PCM": -277.1}, "energy_without_thermal_terms_by_ωB97M-V_kJ_per_mol": -352.0, "centre": "Si2", "centre's_charge": 0.5, "centre's_neighbours": [{"atoms": "Si2–Si3", "group": "SiH₃(O), which leaves", "length_ang": 4.397, "bond_order": 0, "charge": 1.02}, {"atoms": "Si2–Si1", "group": "SiH₃", "length_ang": 2.346, "bond_order": 0.98, "charge": 0.4}, {"atoms": "Si2–Br5", "group": "Br", "length_ang": 2.332, "bond_order": 0.79, "charge": -0.39, "hydrogen_bonds_accepted": 0}, {"atoms": "Si2–H12", "group": "H", "length_ang": 1.474, "bond_order": 0.94, "charge": -0.13}, {"atoms": "Si2–H13", "group": "H", "length_ang": 1.476, "bond_order": 0.94, "charge": -0.12}]}], "barrier": {"at_25_C_kJ_per_mol": {"ωB97M-V": 88.9, "PBE0-D3(BJ)": 61.6, "r²SCAN-D4": 51.8, "LC-ωPBE-D3(BJ)": 98.6, "ωB97M-V in C-PCM": 87.9}, "range_over_the_methods_kJ_per_mol": 46.8, "that_range_as_percent_of_ωB97M-V's_barrier": 53, "by_ωB97M-V_it_runs": "from the separate reactants to saddle 1", "its_parts_by_ωB97M-V_kJ_per_mol": {"energy_in_a_vacuum": 42.1, "the_continuum": 0.0, "zero_point_energy": 1.0, "thermal_enthalpy": 3.1, "minus_T_times_entropy": 42.7}, "the_same_rise_by_the_structures'_B3LYP-D4_kJ_per_mol": 68.9}, "rates": [{"celsius": 25, "barrier_by_ωB97M-V_kJ_per_mol": 88.9, "log10_of_the_rate_per_second_with_1_mol_per_L_of_etchant": {"ωB97M-V": -2.8, "PBE0-D3(BJ)": 2.0, "r²SCAN-D4": 3.7, "LC-ωPBE-D3(BJ)": -4.5, "ωB97M-V in C-PCM": -2.6}, "log10_of_the_dilute_rate_constant_from_the_separate_reactants_by_ωB97M-V_L_per_mol_s": -2.8}, {"celsius": 80, "barrier_by_ωB97M-V_kJ_per_mol": 97.7, "log10_of_the_rate_per_second_with_1_mol_per_L_of_etchant": {"ωB97M-V": -1.6, "PBE0-D3(BJ)": 2.4, "r²SCAN-D4": 3.9, "LC-ωPBE-D3(BJ)": -3.0, "ωB97M-V in C-PCM": -1.5}}], "net_reaction": {"about": "That bond's reaction with the neutral reagent, between separate molecules in the continuum with no explicit water, each at 1 mol/L but for water, which is pure. The path's own products may differ from these, as by taking up water. Against eight measured equilibria, ωB97M-V's net reactions are 28 kJ/mol (109%) too favourable for the four in which HF replaces a borate's OH, and 6 (47%) off on average for the rest.", "smiles": "BrBr + [SiH3][SiH2][SiH3] >> [SiH3]Br + [SiH3][SiH2]Br", "free_energy_at_25_C_kJ_per_mol": {"ωB97M-V": -273.4, "PBE0-D3(BJ)": -258.4, "r²SCAN-D4": -264.9, "LC-ωPBE-D3(BJ)": -270.2, "CCSD(T)": -267.9, "ωB97M-V in C-PCM": -270.7}, "energy_without_thermal_terms_by_ωB97M-V_kJ_per_mol": -274.1}, "other_saddles_or_held_points": {"about": "These are the structures' own B3LYP-D4 energies, with no thermal terms, above the reactants' complex. None is on the paths above.", "list": [{"between": ["the reactants' complex", "a side reaction's product"], "is_a_saddle": true, "energy_kJ_per_mol": 40.7, "changing_bonds_ang": ["Si–Br 2.77", "Si–H 1.84", "Br–Br 2.85", "Br–H 1.58"]}]}, "starts_in_the_search": 9101, "series": ["Si–SiH₃, with H or SiH₃ on the centre, in which what changes is the number of SiH₃ groups on the centre", "Si(SiH₃)–SiH₃, with H or OH on the centre, in which what changes is the number of OH groups on the centre", "Si(SiH₃)–SiH₃, with H or F on the centre, in which what changes is the number of F groups on the centre", "MH₂ with two M′H₃ groups, one of which leaves, in which what changes is the elements M and M′", "SiH₂(SiH₃)–SiH₃ with each etchant"], "structures_ang": {"the separate cluster": ["Si 0.111 -1.782 0.814", "Si -0.860 0.305 0.353", "Si 0.521 1.559 -1.073", "H 0.327 -2.533 -0.451", "H 1.427 -1.596 1.481", "H -0.759 -2.597 1.703", "H -2.189 0.105 -0.289", "H -1.071 1.049 1.626", "H -0.070 2.893 -1.359", "H 0.709 0.839 -2.360", "H 1.854 1.757 -0.445"], "the reactants' complex": ["Si 1.069 -1.567 -0.803", "Si -1.272 -1.689 -0.671", "Si -1.954 -2.539 1.409", "Br -3.053 1.282 1.871", "Br -0.702 1.541 1.699", "O -0.676 2.248 -2.254", "O 1.937 2.281 -1.310", "O 1.860 1.820 1.443", "H 1.502 -0.901 -2.059", "H 1.637 -2.942 -0.781", "H 1.626 -0.817 0.351", "H -1.764 -2.599 -1.744", "H -1.869 -0.348 -0.910", "H -3.433 -2.510 1.548", "H -1.502 -3.952 1.524", "H -1.351 -1.766 2.524", "H 0.242 2.239 -1.896", "H -1.083 1.441 -1.907", "H 2.343 3.145 -1.472", "H 1.968 2.164 -0.335", "H 2.283 0.985 1.706", "H 2.194 2.484 2.069"], "saddle 1": ["Si -2.064 -1.406 -2.542", "Si -0.481 -1.887 -0.872", "Si 0.488 -0.009 0.372", "Br 1.346 -5.611 -4.672", "Br 0.878 -3.842 -2.923", "O 0.037 3.974 0.808", "O 1.169 1.211 4.144", "O 1.330 1.663 1.460", "H -2.655 -2.627 -3.148", "H -3.166 -0.597 -1.952", "H -1.427 -0.603 -3.619", "H -0.982 -3.048 -0.078", "H 0.776 -2.471 -1.615", "H 0.922 0.766 -0.809", "H -0.795 0.351 1.022", "H 1.478 -0.786 1.146", "H -0.871 3.786 0.522", "H 0.449 4.402 0.040", "H 1.050 2.011 4.682", "H 0.394 0.663 4.348", "H 0.868 2.514 1.244", "H 1.258 1.547 2.443"], "the products' complex": ["Si 2.170 -0.516 2.234", "Si 0.711 -1.841 0.962", "Si 1.402 1.907 -1.229", "Br -1.170 0.560 1.999", "Br 2.014 -3.604 0.167", "O -2.982 -0.953 -0.297", "O -1.862 0.151 -2.232", "O -0.207 1.584 -0.902", "H 3.545 -1.079 2.142", "H 2.208 0.880 1.738", "H 1.754 -0.532 3.659", "H 0.199 -1.252 -0.288", "H -0.338 -2.550 1.722", "H 1.423 2.408 -2.620", "H 1.907 2.931 -0.287", "H 2.216 0.675 -1.115", "H -2.536 -0.538 0.482", "H -3.923 -0.727 -0.210", "H -2.397 -0.329 -1.445", "H -2.483 0.710 -2.733", "H -0.473 1.348 0.027", "H -1.179 0.767 -1.775"]}, "run_times": ["search by a learned potential (OrbMol-v2) plus a model of solvation, 3 runs (11 to 22 atoms): 46 to 1,127 s each on 16 vCPUs (AMD EPYC, Intel Xeon).", "convergence of saddles, with the descents to their ends, by B3LYP-D4 in C-PCM water, in PySCF, 3 runs (22 atoms): 1,099 to 2,418 s each on 8 vCPUs (AMD EPYC, Intel Xeon).", "relaxation of the lowest candidates by B3LYP-D4 in C-PCM water, in PySCF, 2 runs (22 atoms): 385 to 618 s each on 8 vCPUs (AMD EPYC, Intel Xeon).", "vibrations by B3LYP-D4 in C-PCM water, in PySCF, 3 runs (22 atoms): 584 to 662 s each on 16 vCPUs (AMD EPYC).", "def2-TZVPD single points in PySCF, in four functionals in SMD water, and in ωB97M-V also in C-PCM and a vacuum, 10 runs (2 to 22 atoms): 29 to 787 s each on 4 vCPUs (AMD EPYC, Intel Xeon).", "relaxation of the lowest candidates by B3LYP-D4 in C-PCM water, in PySCF, 5 runs (2 to 11 atoms): 15 to 268 s each on 4 vCPUs (AMD EPYC).", "vibrations by B3LYP-D4 in C-PCM water, in PySCF, 5 runs (2 to 11 atoms): 10 to 253 s each on 4 vCPUs (AMD EPYC).", "search by a learned potential (OrbMol-v2) plus a model of solvation, 3 runs (2 to 8 atoms): 14 to 17 s each on 4 vCPUs (AMD EPYC, Intel Xeon)."]}